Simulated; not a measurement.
{"formula": "Zr5Ga2C3", "space_group": "R-3m", "property": "Raman spectrum", "method": {"name": "harmonic modes at Γ, from force constants by perturbation theory in r²SCAN", "program": "The DFT code, with our own scripts for the modes and their symmetries", "known_error": "In our tests on 8 metals, half of 23 measured Raman lines were met within 2.1%, but three were 13 to 15% off."}, "notes": ["Only a few kinds of bond are examined in naming a mode's motion, so it may also stretch others.", "The lines' areas aren't calculated.", "The k-points can move a metal's low modes far: in our tests a denser mesh raised one by half in one metal, and made a large imaginary one real in another."], "caution": "Some of these results are doubtful; see the notes after them.", "structure": {"cell": {"a": 3.34, "c": 50.445}, "sites": [["Zr", "3a", 0, 0, 0], ["Zr", "6c", 0, 0, 0.1918], ["Zr", "6c", 0, 0, 0.2819], ["Ga", "6c", 0, 0, 0.0967], ["C", "3b", 0, 0, 0.5], ["C", "6c", 0, 0, 0.3614]], "relaxed_in": "r²SCAN", "starting_structure": "a calculated one, made by putting other elements into a structure from the Materials Project or the Crystallography Open Database and relaxing it with the learned potential PET-OMat"}, "values": {"lines_allowed_by_symmetry": 8, "strongest_line_cm-1": null, "strongest_line_percent_of_area": null, "strongest_line_efficiency_1e-9_per_cm_per_sr": null, "total_efficiency_1e-9_per_cm_per_sr": null, "lines": [{"frequency_cm-1": 87, "symmetry": "Eg", "kinetic_energy_and_motion": "Ga 84%, Zr 15%"}, {"frequency_cm-1": 131, "symmetry": "Eg", "kinetic_energy_and_motion": "Zr 83%"}, {"frequency_cm-1": 146, "symmetry": "A1g", "kinetic_energy_and_motion": "Ga 61%, Zr 37%"}, {"frequency_cm-1": 174, "symmetry": "Eg", "kinetic_energy_and_motion": "Zr 98%"}, {"frequency_cm-1": 214, "symmetry": "A1g", "kinetic_energy_and_motion": "Zr 75%, Ga 23%"}, {"frequency_cm-1": 268, "symmetry": "A1g", "kinetic_energy_and_motion": "Zr 84%, Ga 16%"}, {"frequency_cm-1": 550, "symmetry": "Eg", "kinetic_energy_and_motion": "C 96%; stretches Zr–C"}, {"frequency_cm-1": 595, "symmetry": "A1g", "kinetic_energy_and_motion": "C 97%; stretches Zr–C"}], "optical_modes_by_where_symmetry_allows_them": {"Raman": "4A1g + 4Eg", "infrared": "5A2u + 5Eu"}}, "ground_state": {"method": "r²SCAN", "program": "dft", "energy_above_hull_meV_per_atom": 16, "magnetic_order": "none"}, "notes_on_the_results": {"notes": ["In r²SCAN the crystal has no gap, so any laser would be in resonance.", "A separate calculation of its harmonic spectrum, by frozen waves, found no imaginary mode at its own wavevectors."]}, "run_times": {"this_property": ["r²SCAN DFPT Γ-point phonons with their ground state (10 atoms, 625 k-points): 59 min on 16 vCPUs (Intel Xeon)."]}}